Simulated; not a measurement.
{"formula": "MnNb(PO4)2", "space_group": "P2_1/m", "property": "orbital make-up of the electronic states", "method": {"name": "r²SCAN+U (U = 1.7 eV on Mn), with Löwdin's projections of the states", "program": "our DFT code", "known_error": "In our tests on eleven compounds of Cr to Ni, VASP's U, which acts on other orbitals than our DFT code's, gave the d states 1 to 9 points more of the valence edge, in one made the lowest empty state another band's, and moved the d states' centre up by up to 0.4 eV and the anion's p down by up to 0.6 in the five where those were compared, while another choice of orbitals often changes a share by 10 to 60% of itself."}, "notes": ["Our DFT code projects the states on free atoms' orbitals, made orthogonal by Löwdin's method, and our own script averages over energy, so counts and shares are approximate.", "A shell's centre is the mean energy of the middle 80% of its filled states, over all its element's atoms, and its marks are the means around their 10% and 90% points. Its count includes its share of the bonds, so a formally empty shell has one too.", "What a shell has below the lowest energy that is counted, as in the 2s bands of N, O and F, is left out, so its count can be short.", "Energies are from the valence-band top, and states are counted down to −12 eV. A shell may have gaps between its marks, so its centre is a mean and needn't be a level. Weight in a distant band can pull a mark far out, and the centre too.", "The U lowers the filled states of the shell that it acts on and raises the empty ones, so these figures depend on its size.", "The shares of the highest filled and the lowest empty state are means over any states that are degenerate with them. Those within 0.3 eV can differ, since a flatter band nearby can outweigh that state.", "The rest of the states lies in shells that aren't named, such as most elements' outer s, or in no orbital, as between the atoms. Most metals' empty p shells aren't projected on, so their neighbours' counts and shares take in part of that weight.", "The remaining notes are on the crystal's structure and ground state.", "r²SCAN+U can choose the wrong magnetic order, or give one to a crystal that really has none."], "caution": "The crystal's structure or ground state is in some doubt; see the notes after the results.", "values": {"filled_shells": {"Mn 3d": {"electrons_per_atom": 5.1, "centre_eV": -3.84, "lower_mark_eV": -6.5, "upper_mark_eV": -2.1}, "Nb 4d": {"electrons_per_atom": 2.8, "centre_eV": -5.12, "lower_mark_eV": -9.5, "upper_mark_eV": -0.1}, "P 3p": {"electrons_per_atom": 1.0, "centre_eV": -8.08, "lower_mark_eV": -9.1, "upper_mark_eV": -5.2}, "O 2p": {"electrons_per_atom": 5.0, "centre_eV": -5.89, "lower_mark_eV": -9.2, "upper_mark_eV": -3.5}}, "shares_within_0.3_eV_of_the_valence_band_top_percent": {"Nb 4d": 75, "O 2p": 19, "P 3p": 1, "Mn 3d": 1, "the rest": 4}, "shares_within_0.3_eV_of_the_conduction_band_bottom_percent": {"Nb 4d": 76, "O 2p": 15, "P 3p": 3, "Mn 3d": 1, "the rest": 6}, "shares_of_the_highest_filled_state_percent": {"Nb 4d": 74, "O 2p": 22, "Mn 3d": 1, "P 3p": 1, "the rest": 3}, "shares_of_the_lowest_empty_state_percent": {"Nb 4d": 78, "O 2p": 13, "P 3p": 2, "Mn 3d": 1, "the rest": 6}, "other_spins_edge_below_the_valence_band_top_eV": 1.42, "other_spins_edge_above_the_conduction_band_bottom_eV": 0.47, "top_and_bottom_have_opposite_spins": false}, "structure": {"cell": {"a": 4.927, "b": 6.048, "c": 10.001, "beta": 92.26}, "sites": [["Mn", "2e", 0.0801, 0.25, 0.2187], ["Nb", "2e", 0.4176, 0.25, 0.7151], ["P", "2e", 0.6043, 0.25, 0.4144], ["P", "2e", 0.8593, 0.25, 0.9041], ["O", "2e", 0.1587, 0.25, 0.8682], ["O", "2e", 0.3008, 0.25, 0.3964], ["O", "2e", 0.6923, 0.25, 0.5628], ["O", "2e", 0.8318, 0.25, 0.0524], ["O", "4f", 0.2943, 0.5544, 0.1691], ["O", "4f", 0.2652, 0.5471, 0.6576]], "relaxed_in": "r²SCAN+U (U = 1.7 eV on Mn)", "starting_structure": "a calculated one from the Materials Project"}, "ground_state": {"method": "r²SCAN+U", "program": "our DFT code", "energy_above_hull_meV_per_atom": 86, "magnetic_order": "ferrimagnetic", "kind_of_order_is_decided_in_this_method": false}, "notes_on_the_results": {"notes": ["The remaining notes are on the crystal's structure and ground state.", "The magnetic order is undecided, since the lowest states are too close to rank with confidence.", "The crystal has moments on Nb, which has no U, and in our tests on such compounds the gap in r²SCAN+U was typically a third of HSE06's."]}, "run_times": {"this_property": ["Our DFT code, r²SCAN+U single point with density of states (24 atoms, 90 k-points, 594-point k-mesh for the density of states, spin-polarised): 80 s on 16 vCPUs (AMD EPYC)."]}}